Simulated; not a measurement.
{"film": "amorphous In–Ga–Zn oxide (In:Ga:Zn = 4:1:1)", "defect": "an oxygen vacancy", "method": "Plane-wave PAW DFT in VASP 6.6.1, with the potentials In_d, Ga_d_GW, Zn, O and H, at 450 eV, in a periodic amorphous cell of about 72 metal atoms, made self-consistent at the one k-point (¼, ¼, ¼). Each run begins with a rough one in PBEsol, which in a charged cell gives a BRMIX warning, as it starts from neutral atoms. Every run is a single point at a structure that r²SCAN relaxed in our DFT code, in a cell that a learned potential had quenched. A defect's structure is a minimum from a search about one site. It needn't be the lowest there, nor its charge the stable one. The cell has one defect for about 100 O, and a uniform background cancels any charge. Its O are matched to the perfect film's by the least movement, which also names any vacant site, and a distance from the defect is from the nearest of that site and its H. The O K edge is the absorption of X-rays by one O's 1s electron, in the dipole approximation, as the mean of three polarisations. The cell is made self-consistent, without spin, with a whole 1s electron or half of one taken from that O and from the cell, in the meta-GGA r²SCAN or LAK. With that density held, the empty levels are found at four special k-points. A line's energy is its level, plus the cost in total energy of the whole hole in the same functional, plus one constant for each method, which puts crystalline ZnO's highest peak at 537.6 eV, the median of seven published spectra, which span 1.1 eV. Lines are Gaussians, 1 eV wide at half height, and there are no vibrations or excitations of a second electron. Everything is for 528 to 548 eV. The edge is where the cross-section first reaches 0.25 Mb, the mean energy is weighted by it, and a peak is a maximum that stands out by 3% of the highest. An initial-state shift is the depth of r²SCAN's 1s level with no hole, less the mean in the perfect cell. For that, the levels of the half of the atoms that lie furthest from the defect are aligned with the perfect cell's. The O is the hydroxyl's, or at a vacancy the one within 4 Å whose level the vacancy changes most, up or down. It's compared with the O at the same site of the perfect film. A film's spectrum would be the mean over all its O. In, Ga and Zn count as bonded to O within 2.65, 2.35 and 2.5 Å, and to H within 2.45, 2.2 and 2.25, and H to O within 1.3.", "film's_making": "The film is modelled by 7 cubic, periodic and stoichiometric cells of 174 atoms, with no surface and no hydrogen of their own. A learned potential cooled each from a melt, at 10 K/ps from 1,900 to 700 K, at no pressure. 1 more of this film's cells was dropped for beginning to crystallise. r²SCAN relaxed the cells to zero pressure, though a cube keeps a shear stress of about 1 GPa, and aged them: it put a vacancy (neutral, and +2) or a proton at each O, or a hydride beside each metal atom, relaxed, undid that and relaxed again, and kept any form that was over 0.04 eV lower with no O–O or metal–metal bond. A wider search can still find lower ones. A sputtered or ALD film isn't made so, and its structure may differ.", "known_errors": "At three sites in r²SCAN with a whole hole, a 3×3×3 mesh in place of the four k-points changed the cross-section by 1% on average, and moved the edge and peaks by at most 0.1 eV, though a faint peak can come or go. No larger cell was tried, and no second code has repeated a spectrum.", "lab_check": "Six measured peaks of crystalline β-Ga₂O₃, In₂O₃ and Mg(OH)₂ were compared with our nearest ones. On the scale that we had fixed beforehand, from the highest peaks of ZnO and MgO, r²SCAN's with a whole hole were 1.0 eV off on average, or 30% of the peaks' spacing, which misses our bar of 15%. That matched different peaks of MgO, so after seeing the spectra we set the scale here on ZnO alone. On it the miss is 0.5 eV (15%) with a whole hole in either functional, which is no fresh test. Half a hole does as well on the oxides, but gives no separate first peak in the hydroxide. The heights weren't checked, and we found no measured spectrum of a film like these or of a defect.", "series": "O K edges: oxygen vacancies in amorphous In–Ga–Zn oxide (In:Ga:Zn = 4:1:1)", "cell": {"name": "cell 5, site 151", "atoms_with_no_defect": "In48 Ga12 Zn12 O102", "side_Å": 13.17, "film's_density_g/cm³": 6.37}, "charge": "0", "metals_about_the_vacant_site_in_the_perfect_film": "In2Ga", "atoms_within_4_Å_of_the_defect_or_described_below,_by_their_numbers_in_this_cell,_xyz_in_Å": "the vacant site: 0.00 0.00 0.00; Ga 58: -1.59 -0.21 -0.20; In 38: 0.68 -1.64 0.32; O 144: 1.75 -0.35 1.59; In 35: 0.94 1.64 1.57; O 97: -2.04 1.45 -1.02; O 157: -2.48 -0.03 1.45; O 73: 2.06 -1.51 -1.33; O 132: 1.12 1.75 -2.12; O 153: -2.38 -1.52 -1.29; O 133: -0.09 3.13 0.44; In 37: 1.85 -0.07 -2.77; O 87: -0.87 -3.04 1.07; O 166: -0.66 1.65 2.91; In 28: -0.91 1.75 -2.92; O 150: -0.34 -0.29 -3.55; O 162: 2.58 2.56 0.54; Ga 55: -2.44 1.49 2.54; Zn 63: -1.62 -1.75 -3.13; Ga 54: -2.00 3.44 0.14", "about_this_form": ["In r²SCAN this form's highest filled level lies 0.3 to 0.7 eV under the conduction edge. "], "O": "atom 144", "is": "the most changed O within 4 Å", "neighbours_(and_how_many_O_each_metal_has)": "Ga at 1.82 Å (4 O), In at 2.10 Å (4 O), In at 2.14 Å (5 O)", "from_the_defect_Å": 2.39, "in_the_perfect_film": "Ga at 1.79 Å (4 O), In at 2.05 Å (5 O), In at 2.22 Å (6 O)", "moved_from_there_Å": 0.27, "initial-state_shift_in_r²SCAN_eV": 0.3, "of_which_the_change_from_the_perfect_film_eV": 0.39, "absorption_in_the_perfect_film": {"cross-section_in_Mb_at_every_0.5_eV_from_528_eV": {"r²SCAN, whole hole": "0.00 0.00 0.00 0.00 0.00 0.01 0.04 0.11 0.26 0.49 0.76 0.95 0.98 0.87 0.83 0.84 0.73 0.66 0.68 0.65 0.59 0.57 0.58 0.55 0.53 0.54 0.49 0.43 0.42 0.40 0.40 0.41 0.40 0.39 0.43 0.43 0.40 0.38 0.38 0.39 0.41", "r²SCAN, half a hole": "0.00 0.00 0.00 0.00 0.01 0.03 0.07 0.15 0.27 0.43 0.65 0.87 0.99 0.90 0.84 0.88 0.87 0.88 0.87 0.78 0.71 0.73 0.72 0.69 0.70 0.65 0.58 0.55 0.52 0.50 0.50 0.47 0.44 0.47 0.50 0.49 0.47 0.45 0.43 0.46 0.46", "LAK, whole hole": "0.00 0.00 0.00 0.00 0.00 0.02 0.05 0.14 0.30 0.53 0.79 0.96 0.94 0.83 0.83 0.82 0.68 0.63 0.67 0.63 0.56 0.53 0.53 0.51 0.50 0.52 0.48 0.42 0.42 0.41 0.39 0.39 0.40 0.40 0.42 0.42 0.40 0.39 0.38 0.38 0.39"}, "peaks_in_eV_(and_Mb)": {"r²SCAN, whole hole": "533.8 (0.99), 545.3 (0.44)", "r²SCAN, half a hole": "534.0 (0.99), 536.7 (0.89), 545.1 (0.50)", "LAK, whole hole": "533.7 (0.98), 535.2 (0.84), 537.0 (0.67), 545.3 (0.43)"}, "edge_eV": {"r²SCAN, whole hole": 531.96, "r²SCAN, half a hole": 531.94, "LAK, whole hole": 531.86}, "mean_energy_eV": {"r²SCAN, whole hole": 538.73, "r²SCAN, half a hole": 538.98, "LAK, whole hole": 538.68}}, "absorption_with_the_defect": {"cross-section_in_Mb_at_every_0.5_eV_from_528_eV": {"r²SCAN, whole hole": "0.00 0.00 0.00 0.00 0.00 0.02 0.07 0.19 0.39 0.57 0.70 0.86 1.09 1.16 1.00 0.81 0.65 0.58 0.64 0.66 0.60 0.54 0.53 0.50 0.44 0.42 0.40 0.36 0.37 0.36 0.35 0.35 0.34 0.35 0.41 0.46 0.43 0.41 0.40 0.41 0.43", "r²SCAN, half a hole": "0.00 0.00 0.00 0.00 0.02 0.05 0.11 0.24 0.42 0.56 0.58 0.73 1.06 1.19 1.16 1.03 0.86 0.82 0.83 0.78 0.72 0.72 0.71 0.63 0.58 0.54 0.46 0.46 0.46 0.44 0.43 0.39 0.37 0.41 0.47 0.49 0.48 0.47 0.45 0.47 0.49", "LAK, whole hole": "0.00 0.00 0.00 0.00 0.00 0.02 0.08 0.21 0.42 0.62 0.75 0.90 1.09 1.12 0.94 0.75 0.59 0.54 0.61 0.66 0.59 0.51 0.48 0.46 0.41 0.40 0.39 0.36 0.36 0.36 0.35 0.34 0.34 0.36 0.41 0.45 0.43 0.40 0.40 0.40 0.41"}, "peaks_in_eV_(and_Mb)": {"r²SCAN, whole hole": "534.3 (1.17), 537.4 (0.67), 545.5 (0.46)", "r²SCAN, half a hole": "534.5 (1.19), 545.4 (0.49)", "LAK, whole hole": "534.3 (1.14), 537.4 (0.66), 545.5 (0.45)"}, "edge_eV": {"r²SCAN, whole hole": 531.66, "r²SCAN, half a hole": 531.54, "LAK, whole hole": 531.61}, "mean_energy_eV": {"r²SCAN, whole hole": 538.48, "r²SCAN, half a hole": 538.63, "LAK, whole hole": 538.44}}, "change_from_the_perfect_film_eV": {"edge": {"r²SCAN, whole hole": -0.3, "r²SCAN, half a hole": -0.4, "LAK, whole hole": -0.26}, "mean energy": {"r²SCAN, whole hole": -0.25, "r²SCAN, half a hole": -0.34, "LAK, whole hole": -0.24}}, "run_times": ["r²SCAN ground state, with core levels and field gradients, in VASP, 2 runs (173 to 174 atoms): 583 to 739 s each on 16 vCPUs (AMD EPYC, Intel Xeon).", "r²SCAN single point with a core hole, and its absorption at that density, in VASP, 2 runs (173 to 174 atoms): 1,760 to 2,540 s each on 16 vCPUs (AMD EPYC).", "r²SCAN single point with half a core hole, and its absorption at that density, in VASP, 2 runs (173 to 174 atoms): 2,487 to 2,574 s each on 16 vCPUs (AMD EPYC).", "LAK single point with a core hole, and its absorption at that density, in VASP, 2 runs (173 to 174 atoms): 1,561 to 2,184 s each on 16 vCPUs (AMD EPYC, Intel Xeon).", "LAK ground state, with core levels and field gradients, in VASP, 2 runs (173 to 174 atoms): 840 to 1,000 s each on 16 vCPUs (AMD EPYC)."]}